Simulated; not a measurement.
{"formula": "Sc3IrAg2", "space_group": "Cmmm", "property": "optical response and colour of a metal", "method": {"name": "r²SCAN", "program": "dft", "known_error": "In our tests on 21 metals, its reflectance near 633 nm missed the measured one by 4 percentage points in the median, but by 19 to 28 in copper, TiN and AuAl₂, and in an earlier test by 38 in VN."}, "notes": ["The spectrum is that of independent particles, without local fields or spin–orbit coupling. The free electrons' damping isn't calculated, but taken as 0.1 eV. The transitions between bands are smeared by 0.1 eV, and their lifetimes, which would smooth peaks and dips, are left out.", "A reflectance is a flat surface's at normal incidence, and the colour is that of its mirror reflection in daylight. They and ε are means over polarisations. The film is free-standing and has that mean ε, and the sunlight is AM1.5G. The sphere is far smaller than the wavelength, and a value for a range is a mean over photon energy. The dip is the lowest clear local minimum from 390 to 750 nm, and its place is only rough.", "r²SCAN puts the filled d bands of Ag too high, so any transitions from them begin too low, in a true metal by some tenths of an eV.", "The lowest plasmon is taken as the first energy at which ε₁ rises through zero with an ε₂ under 2, or under 5 if that zero is sharp. The strongest peak of energy loss can lie far higher. Over 8 eV ε₁ often grazes zero, so the plasmon can be many eV wide, and another zero could have counted. Its energy hasn't been tested against measurement."], "structure": {"cell": {"a": 4.69, "b": 14.042, "c": 6.826}, "sites": [["Sc", "4k", 0, 0, 0.2366], ["Sc", "8n", 0, 0.3285, 0.2317], ["Ir", "4i", 0, 0.1649, 0], ["Ag", "2b", 0.5, 0, 0], ["Ag", "2c", 0.5, 0, 0.5], ["Ag", "4j", 0, 0.1666, 0.5]], "relaxed_in": "r²SCAN", "starting_structure": "a calculated one from the Alexandria database"}, "values": {"unscreened_plasma_energy_of_free_electrons_eV": 4.37, "least_unscreened_plasma_energy_over_polarisations_eV": 3.96, "polarisation_of_plasmon_and_onset": "along c", "lowest_plasmon_eV": 11.64, "interband_onset_eV": null, "reflectance_percent": {"450 nm": 31, "550 nm": 41, "633 nm": 51, "650 nm": 52}, "permittivity_at_633_nm": {"ε1": -3.6, "ε2": 9.1}, "dip_in_reflectance": {"wavelength_nm": 470, "reflectance_percent": 30}, "interband_ε2": {"0.5 eV": 85, "0.75 eV": 32, "1 eV": 16, "1.25 eV": 14, "1.5 eV": 12, "2 eV": 8.6, "3 eV": 8.6, "5 eV": 7.9}, "plasmonic_quality_−ε1/ε2_at_633_nm": 0.39, "colour_CIELAB": {"L*": 70, "a*": 6, "b*": 13, "C*": 15}, "sunlight_absorbed_by_an_opaque_piece_percent": 42, "daylight_through_a_10_nm_film_percent": 48, "width_of_hyperbolic_range_eV": 0.0, "absorption_of_a_small_sphere_in_water_um2_per_um3": {"400 to 700 nm": 24, "700 to 1350 nm": 8.2}, "mean_interband_ε2_from_800_to_2500_nm": 26}, "ground_state": {"method": "r²SCAN", "program": "dft", "energy_above_hull_meV_per_atom": 9, "magnetic_order": "none"}, "notes_on_the_results": {"notes": ["The free electrons' plasma energy is 4.37 eV (4.4 along a, 4.0 along b and 4.7 along c). The plasmon is given for light polarised along c, where the crystal conducts best. That polarisation's ε₁ first rises through zero at 2.37 eV, but with an ε₂ of 6.6 that is too damped to count as a plasmon. The lowest zero that is sharp, or has little loss, is the plasmon at 11.64 eV.", "Up to 8 eV, the mean ε₂ of the transitions between bands has a local peak of 11 at 4.2 eV. For light polarised along c, the ε₂ of the transitions between bands is already over 1 at 0.3 eV, the lowest energy that is looked at, so no onset is given. A clear window, in which it stays under 1 just above the plasmon, is looked for only where the plasmon lies under 5 eV.", "At 633 nm, depending on the polarisation, it reflects 50% along a, 53% along b and 49% along c, a contrast of 4 points.", "Between 0.5 and 5 eV, a small sphere of it in water absorbs with its most prominent peak at 2.30 eV, where its cross-section for each volume is 29 μm² per μm³ and ε is −0.57 + 6.8i for the polarisation that absorbs most. By 5 eV that cross-section has risen further, to 57. The sphere's plasmon needs ε₁ near −3.5 and a small ε₂.", "From 4.54 eV to 5.37 eV, ε₁ is negative for one polarisation and positive for another, and that is the widest of several such stretches. But to count as hyperbolic it has to be larger in size than ε₂ in both, and no such range is 0.05 eV wide. Within that stretch it comes nearest at 5.10 eV, where ε is 0.03 + 8.0i along a, 0.70 + 7.6i along b and −0.70 + 7.7i along c."]}, "run_times": {"this_property": ["r²SCAN single point with independent-particle optics (12 atoms, 270 k-points, 135-point k-mesh for the optics, 197 bands, k·p interpolation between the k-points): 2.0 min on 4 vCPUs (AMD EPYC)."]}}